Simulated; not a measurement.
{"formula": "ScRh2IrB", "space_group": "P4/mmm", "property": "Mössbauer parameters", "of": {"nucleus": "193Ir"}, "method": {"name": "r²SCAN", "program": "dft", "known_error": "These runs use's own PAW data, which differ from the ground state's."}, "notes": ["Spin–orbit coupling is left out, which can move the gradients at and beside Ir. In our tests it moved some heavy elements' by next to nothing, and Bi's in Bi₂Se₃ by over half."], "structure": {"cell": {"a": 4.101, "c": 4.098}, "sites": [["Sc", "1a", 0, 0, 0], ["Rh", "2e", 0, 0.5, 0.5], ["Ir", "1c", 0.5, 0.5, 0], ["B", "1d", 0.5, 0.5, 0.5]], "relaxed_in": "r²SCAN", "starting_structure": "a calculated one from the Alexandria database"}, "values": {"sites": {"Ir": {"isomer_shift_mm_per_s": 0.04, "quadrupole_splitting_mm_per_s": -3.19, "Vzz_1e21_V_per_m2": -20.7, "asymmetry": 0, "Vzz_axis": "along c (towards a neighbouring B)"}}}, "ground_state": {"method": "r²SCAN", "program": "dft", "energy_above_hull_meV_per_atom": 18, "magnetic_order": "none"}, "notes_on_the_results": {"notes": ["The parameters are for atoms at rest. Velocities are for the γ ray of 73 keV. The splitting has the sign of eQVzz, for the ground level's tabulated quadrupole moment Q of +751 mb (Stone, IAEA, INDC(NDS)-0833, 2021).", "By Löwdin's projections in the DFT code, Ir's d orbitals hold 7.98 electrons, and dxy + dx²−y² − (dxz + dyz)/2 − dz² is +0.38, with z along the axis of Vzz. These counts move charge from anions to cations, so they compare only between sites with like neighbours, and to about 0.03 electron. A positive imbalance makes Vzz more positive, but uneven p orbitals, which aren't counted, often outweigh it.", "The isomer shift is against Ir metal, from the density at the nucleus by a straight line that is fitted to the measured shifts of 7 sites. So few sites make the known error itself unsure, and five of them are complex ions, which we calculated in salts of our own choice."]}, "run_times": {"this_property": ["r²SCAN single point with electric field gradients (5 atoms, 5,488 k-points): 43 s on 4 vCPUs (Intel Xeon).", "r²SCAN single point with electric field gradients on a coarser k-mesh as a check (5 atoms, 2,662 k-points): 34 s on 4 vCPUs (Intel Xeon).", "r²SCAN single point (5 atoms, 1,296 k-points): 11 s on 4 vCPUs (AMD EPYC).", "Together these used 5.9 vCPU-minutes."]}}